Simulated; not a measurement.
{"formula": "K3Ce3PaS8", "space_group": "R-3m", "property": "refractive index and optical absorption", "method": {"name": "r²SCAN+rVV10 by independent particles, moved to HSE06's gap, without excitons, local fields, phonons or spin–orbit coupling", "program": "dft", "known_error": "We have no test on magnets, and in our tests on 54 other crystals with direct gaps over 1.2 eV, it missed the refractive index measured below the gap by 3% on average."}, "notes": ["Spin–orbit coupling, which is left out, splits a partly filled f shell, and may change the gap and this spectrum markedly.", "The onsets share the error of HSE06's gap. We have no test on such magnets, and in our tests on four magnetic dioxides of actinides HSE06 missed the measured gap by 0.3 eV on average.", "The remaining notes are on the crystal's structure and ground state.", "Few compounds of Pa have been made, so a missing competing phase is likelier than usual.", "r²SCAN leaves the 4f electron of trivalent Ce at the Fermi level, which can make an insulator a metal. A partly filled 4f shell has several states in r²SCAN, and a calculation can end in one that is up to 0.1 eV per atom above the lowest.", "A partly filled 5f shell has several states in r²SCAN, and a calculation can end in one that is up to 0.1 eV per atom above the lowest, with another gap and another ranking of the magnetic orders.", "r²SCAN puts the filled 5f levels of protactinium too high and the empty ones too low, so the real gap may be much wider than r²SCAN's.", "With spin–orbit coupling a gap in r²SCAN+rVV10 is usually too narrow, so it needn't be nearer the real one than the gap without.", "r²SCAN+rVV10 can choose the wrong magnetic order, or give one to a crystal that really has none."], "caution": "The crystal's structure or ground state is in some doubt; see the notes after the results.", "structure": {"cell": {"a": 8.374, "c": 21.923}, "sites": [["K", "9d", 0.5, 0, 0.5], ["Ce", "9e", 0.5, 0, 0], ["Pa", "3a", 0, 0, 0], ["S", "6c", 0, 0, 0.2637], ["S", "18h", 0.1598, 0.8402, 0.0672]], "relaxed_in": "r²SCAN+rVV10", "starting_structure": "a calculated one from the Alexandria database"}, "values": {"refractive_index_at_long_wavelengths": 2.12, "electronic_permittivity": 4.51, "refractive_index_at_589_nm": 2.37, "refractive_index_at_589_nm_by_polarisation": {"across c": 2.52, "along c": 2.06}, "birefringence_at_long_wavelengths": 0.191, "birefringence_at_589_nm": 0.455, "abbe_number": null, "onset_of_direct_absorption_at_1_per_μm_eV": 1.83, "onset_above_band_gap_eV": 0.09, "onset_of_direct_absorption_at_10_per_μm_eV": 4.54, "direct_absorption_at_589_nm_per_μm": 6.2, "efficiency_of_an_ideal_solar_cell_0.5_μm_thick_by_direct_absorption_percent": 23.0}, "ground_state": {"method": "r²SCAN+rVV10", "program": "dft", "energy_above_hull_meV_per_atom": 30, "magnetic_order": "ferromagnetic", "kind_of_order_is_decided_in_this_method": false}, "notes_on_the_results": {"notes": ["Every transition is moved up by 1.23 eV, which makes the least direct gap 1.75 eV, as in HSE06. That is also its band gap.", "The transition across r²SCAN+rVV10's least direct gap, at Γ, is weak: its Kane energy 2|p|²/m is 0.01 eV, as a mean over polarisations (0.00 across c and 0.04 along c). The first transition at that point whose mean Kane energy is 1 eV or more lies 2.80 eV higher.", "The polarisations' onsets lie close together: their spread, from where one reaches 1 per μm to where all do, is 0.06 eV.", "Up to 9 eV, the mean ε₂, smoothed by 0.1 eV, has peaks of 1.0 at 2.1 eV, 6.4 at 5.2 eV and 6.6 at 8.2 eV.", "Light of 589 nm lies above the direct gap, so the index there is the real part of a complex one, which we haven't tested and which can change fast with the wavelength. The mean index doesn't rise from 656 nm to 486, where it is 2.44 and 2.12, so it has no Abbe number.", "Sunlight (AM1.5G) offers 21.1 mA/cm² above the band gap of 1.75 eV, of which a film 500 nm thick on a mirror, with no reflection at its front, absorbs 17.3. With only the radiative loss of a perfect absorber with that gap, a film's efficiency would be 23.0%. That is as uncertain as the absorption near the edge.", "The shift exceeds the gap that it corrects, so the strength of the absorption near the edge is uncertain. Where that absorption is strong, the index is uncertain too, even at long wavelengths. In a magnet one shift for all transitions is crude, and those within an ion's own shell, which colour many such crystals, are missing. With Pa, spin–orbit coupling could lower the edge by anything from almost nothing to about 1.2 eV, and no value from this spectrum is corrected for that. If p, d or f levels of Pa form a band edge, spin–orbit coupling mixes them, which can brighten a weak or forbidden transition, though not one that parity forbids. r²SCAN+rVV10 misplaces the f levels of Ce and Pa, so the transitions from or to them are unreliable.", "The remaining notes are on the crystal's structure and ground state.", "The ground state's moments on protactinium are the spins alone, without the orbital moments that spin–orbit coupling brings. The real moments on protactinium, and their order, may be quite different, or they may vanish.", "The magnetic order is undecided, since the lowest states are too close to rank with confidence.", "The magnetic order is in doubt, since the runs that ranked the orders may have filled the orbitals differently."]}, "run_times": {"this_property": ["HSE06 single point with band energies, 2 runs (15 atoms, 16 k-points, bands at 2 k-points, spin-polarised): 4.6 to 15 min each on 16 vCPUs (Intel Xeon).", "PBEsol+U single point, 2 runs (15 atoms, 9 k-points, spin-polarised): 24 s to 4.1 min each on 4 vCPUs (Intel Xeon).", "PBEsol+U search for the lowest filling of the orbitals (15 atoms, 9 k-points, spin-polarised, light settings): 2.8 min on 4 vCPUs (Intel Xeon).", "r²SCAN+rVV10 single point with independent-particle optics, 2 runs (15 atoms, 108 k-points, spin-polarised): 4.8 min (1 k-point for the optics, 72 empty bands) and 29 min (126 empty bands, k·p interpolation between the k-points) on 16 vCPUs.", "Together these used 15 vCPU-hours."]}}